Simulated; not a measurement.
{"formula": "Y3RuPt2InSn2", "space_group": "Amm2", "property": "relaxed structure and formation energy", "method": {"name": "r²SCAN", "program": "dft", "known_error": "On alloys and other crystals with few anions or none in our tests, it missed measured formation enthalpies by 0.05 eV per atom and volumes by 1.5% on average. Its competing phases and elements may have used one too. Put on one zero, their energies agreed within 0.13 meV per atom in nine of ten, but about one magnetic run in fifty ended in another state."}, "notes": ["A learned potential took the relaxation's first steps, and DFT finished it. No distortion of lower symmetry was looked for, except any that an order of spins or orbitals brings, so the crystal may be unstable against one.", "The values with spin–orbit coupling rest on a further run, with no atom moved. All the others leave it out.", "The hull is built from a list of measured and predicted phases of these elements, in the same method. Most of those were relaxed by a learned potential and then loosely by DFT, which in a few left the potential's cell as it was.", "In our tests the cohesive energies of 22 transition metals missed by 0.4 eV per atom on average, and a compound carries its elements' errors in proportion.", "The states at the Fermi level are averaged over about 0.1 eV.", "A label such as Y1 counts that element's sites, in the structure's order.", "Our list of phases has no other structure of this formula, so none was compared.", "r²SCAN puts grey tin, the reference for Sn, about 0.1 eV per atom too far below white tin, the metal (against the real difference in Mehl et al., arXiv:2010.07168). So a metal's formation energy can be about 0.1 eV too high for each Sn atom, as our fit to measured intermetallics also finds, with a wide scatter. That changes its energy above the hull only where elemental Sn is a competing phase."], "structure": {"cell": {"a": 3.802, "b": 13.245, "c": 7.655}, "sites": [["Y", "2a", 0, 0, 0], ["Y", "4d", 0, 0.2013, 0.3926], ["Ru", "2a", 0, 0, 0.6045], ["Pt", "4e", 0.5, 0.1672, 0.0942], ["In", "2b", 0.5, 0, 0.3352], ["Sn", "4e", 0.5, 0.1293, 0.7241]], "relaxed_in": "r²SCAN", "before_relaxation": {"source": "a calculated one from the Open Quantum Materials Database", "space_group": "Amm2", "cell": {"a": 3.808, "b": 13.329, "c": 7.706}, "sites": [["Y", "2a", 0, 0, 0], ["Y", "4d", 0, 0.2014, 0.3926], ["Ru", "2a", 0, 0, 0.6038], ["Pt", "4e", 0.5, 0.1672, 0.094], ["In", "2b", 0.5, 0, 0.3349], ["Sn", "4e", 0.5, 0.1295, 0.7245]]}}, "values": {"formation_energy_eV_per_atom": -0.985, "energy_above_hull_meV_per_atom": 0, "cohesive_energy_eV_per_atom": 5.31, "band_gap_eV": 0.0, "states_at_fermi_level_per_eV_per_atom": 0.7, "unenhanced_sommerfeld_coefficient_mJ_per_K2_per_mol_of_atoms": 1.66, "density_g_per_cm3": 9.56, "volume_Å3_per_atom": 21.42, "magnetic_order": "none", "formation_energy_with_spin_orbit_eV_per_atom": -0.975, "band_gap_with_spin_orbit_eV": 0.0, "states_at_fermi_level_with_spin_orbit_per_eV_per_atom": 0.67, "dimensions_of_bonding": 3, "is_polar": true, "nearest_neighbours_Å": {"Ru–Sn": 2.72, "Ru–In": 2.8, "Pt–Sn": 2.87, "Y–Pt": 3.0}, "neighbours": {"Y1": "4 Pt at 3.01 Å, 1 Ru at 3.03 Å, 2 In at 3.19 Å and 4 Sn at 3.32 Å", "Y2": "4 Pt (2 at 3.00 and 2 at 3.01 Å), 1 Ru at 3.12 Å, 4 Sn (2 at 3.21 and 2 at 3.31 Å) and 2 In at 3.30 Å", "Ru": "4 Sn at 2.72 Å, 2 In at 2.80 Å and 3 Y (1 at 3.03 and 2 at 3.12 Å)", "Pt": "2 Sn at 2.87 and 2.88 Å, 1 In at 2.88 Å and 6 Y (2 at 3.00 and 4 at 3.01 Å)", "In": "2 Ru at 2.80 Å, 2 Pt at 2.88 Å and 6 Y (2 at 3.19 and 4 at 3.30 Å)", "Sn": "2 Ru at 2.72 Å, 2 Pt at 2.87 and 2.88 Å and 6 Y (2 at 3.21, 2 at 3.31 and 2 at 3.32 Å)"}, "shortest_distances_of_other_pairs_Å": {"Sn–Sn": 3.42, "In–Sn": 3.43, "Y–Y": 3.8, "Ru–Ru": 3.8, "Pt–Pt": 3.8, "In–In": 3.8}, "lowest_mixture_of_other_formulas": [{"formula": "YPtIn", "space_group": "P-62m", "share_of_atoms": 0.333, "formation_energy_eV_per_atom": -1.126, "structure_is_from": "the Materials Project"}, {"formula": "YPtSn", "space_group": "P-62m", "share_of_atoms": 0.333, "formation_energy_eV_per_atom": -1.183, "structure_is_by_analogy": true}, {"formula": "YRuSn", "space_group": "P4/nmm", "share_of_atoms": 0.333, "formation_energy_eV_per_atom": -0.623, "structure_is_from": "Alexandria"}], "energy_above_that_mixture_meV_per_atom": -7}, "notes_on_the_results": {"notes": ["The formation energy is relative to hcp Y (ferromagnetic in r²SCAN, unlike the real metal; the moments lower that metal by about 40 meV per Y atom), hcp Ru, fcc Pt, tetragonal In and grey Sn.", "No lower state came from starting with parallel or opposed spins."]}, "run_times": {"relaxation_and_ground_state": ["The learned potential PET-MAD, first guess at the structure, which DFT may not use (9 atoms): 16 s on 4 vCPUs (AMD EPYC).", "r²SCAN single point, 16 runs (9 atoms): from 16 s (180 k-points, light settings) to 50 s (168 k-points, spin-polarised, light settings) on 4 vCPUs (AMD EPYC), summing to 9.4 min.", "r²SCAN single point, 4 runs (18 atoms, spin-polarised, light settings): from 24 s (96 k-points) to 63 s (144 k-points) on 16 vCPUs (AMD EPYC), summing to 2.5 min.", "r²SCAN relaxation (9 atoms, 210 k-points, 5 steps): 17 s on 16 vCPUs (AMD EPYC).", "r²SCAN single point with band energies (9 atoms, 210 k-points, bands at 211 k-points): 20 s on 16 vCPUs (AMD EPYC).", "r²SCAN single point with density of states (9 atoms, 128 k-points, 1,024-point k-mesh for the density of states): 16 s on 16 vCPUs (AMD EPYC).", "r²SCAN+SOC single point with density of states (9 atoms, 128 k-points, 1,024-point k-mesh for the density of states): 59 s on 16 vCPUs (AMD EPYC).", "Together these used 1.8 vCPU-hours."]}}